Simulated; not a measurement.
{"formula": "C11H16N2O5S", "space_group": "P-1", "property": "refractive index and optical absorption", "method": {"name": "r²SCAN+rVV10 by independent particles, moved to HSE06's gap, without excitons, local fields, phonons or spin–orbit coupling", "program": "dft", "known_error": "In our tests on three crystals of molecules or rare-gas atoms the refractive index was 6 to 9% too high, partly because their relaxed cells are denser than the measured ones."}, "notes": ["Local fields, which are strong in a molecule or a molecular ion, would lower the index most along its bonds, and can halve the birefringence, though they hardly changed a carbonate's.", "The onsets rest on HSE06's gap, which is too narrow in such crystals, and leave out excitons, which lower a real edge and so take back much of that error, or reverse it. In our two tests, that gap lay 0.3 and 0.4 eV above the measured edge of absorption.", "Coordinates of k are in the reciprocal axes of the conventional cell.", "The remaining notes are on the crystal's structure and ground state.", "In a crystal of molecules, the gap in r²SCAN+rVV10 was typically 35 to 45% narrower than by G₀W₀ in our tests."], "values": {"refractive_index_at_long_wavelengths": 1.75, "electronic_permittivity": 3.05, "refractive_index_at_589_nm": 1.8, "refractive_index_at_589_nm_by_polarisation": {"nearly perpendicular to the bc plane": 1.56, "at 27° from b": 1.9, "at 7° from c": 1.92}, "birefringence_at_long_wavelengths": 0.3, "birefringence_at_589_nm": 0.357, "abbe_number": 16, "onset_of_direct_absorption_at_1_per_μm_eV": 3.12, "onset_above_band_gap_eV": 0.09, "onset_of_direct_absorption_at_10_per_μm_eV": 3.44, "direct_absorption_at_589_nm_per_μm": 0, "efficiency_of_an_ideal_solar_cell_0.5_μm_thick_by_direct_absorption_percent": 3.1}, "structure": {"cell": {"a": 7.03, "b": 10.074, "c": 10.265, "alpha": 66.03, "beta": 76.12, "gamma": 73}, "sites": [["C", "2i", 0.0307, 0.1888, 0.3525], ["C", "2i", 0.1954, 0.379, 0.7485], ["C", "2i", 0.2259, 0.2383, 0.8782], ["C", "2i", 0.2371, 0.8555, 0.9207], ["C", "2i", 0.2471, 0.9681, 0.964], ["C", "2i", 0.2442, 0.5914, 0.9639], ["C", "2i", 0.2553, 0.7083, 0.0154], ["C", "2i", 0.2736, 0.9324, 0.1059], ["C", "2i", 0.2791, 0.6719, 0.1573], ["C", "2i", 0.2866, 0.7855, 0.198], ["C", "2i", 0.4132, 0.1756, 0.3636], ["H", "2i", 0.0694, 0.2497, 0.2383], ["H", "2i", 0.0737, 0.069, 0.3763], ["H", "2i", 0.0675, 0.4588, 0.7783], ["H", "2i", 0.1287, 0.7768, 0.6124], ["H", "2i", 0.1001, 0.6239, 0.9233], ["H", "2i", 0.168, 0.3631, 0.6563], ["H", "2i", 0.2019, 0.1236, 0.7614], ["H", "2i", 0.2128, 0.8856, 0.8106], ["H", "2i", 0.2627, 0.378, 0.0357], ["H", "2i", 0.2813, 0.0159, 0.1432], ["H", "2i", 0.2893, 0.5592, 0.234], ["H", "2i", 0.3268, 0.4277, 0.7173], ["H", "2i", 0.3644, 0.5885, 0.8734], ["H", "2i", 0.4226, 0.2522, 0.2519], ["H", "2i", 0.4352, 0.0614, 0.3705], ["H", "2i", 0.4792, 0.8153, 0.5813], ["O", "2i", 0.1463, 0.1222, 0.6019], ["O", "2i", 0.2496, 0.2394, 0.9935], ["O", "2i", 0.262, 0.4515, 0.0767], ["O", "2i", 0.2869, 0.6266, 0.4357], ["O", "2i", 0.3524, 0.8421, 0.3773], ["N", "2i", 0.2256, 0.1123, 0.8609], ["N", "2i", 0.3098, 0.7487, 0.347], ["S", "2i", 0.1673, 0.2343, 0.4495]], "relaxed_in": "r²SCAN+rVV10", "starting_structure": "a measured one from the Crystallography Open Database"}, "ground_state": {"method": "r²SCAN+rVV10", "program": "dft", "energy_above_hull_meV_per_atom": 276, "magnetic_order": "none"}, "notes_on_the_results": {"notes": ["Every transition is moved up by 0.94 eV, which makes the least direct gap 3.11 eV, as in HSE06. The band gap in HSE06 is 3.03 eV, and without phonons nothing is absorbed between the two.", "The transition across r²SCAN+rVV10's least direct gap, at the zone-boundary point k = (0, 0, 0.5), is weak: its Kane energy 2|p|²/m is 0.04 eV, as a mean over polarisations. The first transition at that point whose mean Kane energy is 1 eV or more lies 1.91 eV higher.", "Some polarisation reaches 1 per μm at 3.11 eV, and at 3.44 eV all of them do, a spread of 0.34 eV. The first polarisation lies at 49° from c and the last at 50° from b, 83° apart.", "Up to 10 eV, the mean ε₂, smoothed by 0.1 eV, has 5 peaks, of which the lowest in energy and the most prominent are 1.1 at 3.5 eV, 0.92 at 4.5 eV, 4.3 at 5.6 eV and 1.2 at 7.0 eV.", "Sunlight (AM1.5G) offers 1.7 mA/cm² above the band gap of 3.03 eV, of which a film 500 nm thick on a mirror, with no reflection at its front, absorbs 1.2 by direct transitions. With only the radiative loss of a perfect absorber with that gap, a film's efficiency would be 3.1%.", "The remaining notes are on the crystal's structure and ground state.", "Its volume ends 5% smaller than in the measured structure from which it began. The calculation leaves out thermal and zero-point expansion."]}, "run_times": {"this_property": ["HSE06 single point with band energies (70 atoms, 18 k-points, bands at 6 k-points): 43 s on 32 vCPUs (Intel Xeon).", "r²SCAN+rVV10 single point with independent-particle optics (70 atoms, 36 k-points, 265 bands, k·p interpolation between the k-points): 32 s on 16 vCPUs (AMD EPYC).", "r²SCAN+rVV10 single point with independent-particle optics (70 atoms, 36 k-points, 1 k-point for the optics, 89 empty bands): 53 s on 16 vCPUs (Intel Xeon).", "Together these used 46 vCPU-minutes."]}}